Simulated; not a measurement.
{"formula": "PdAl4Si", "space_group": "R-3m", "property": "orbital make-up of the electronic states", "method": {"name": "r²SCAN, with Löwdin's projections of the states", "program": "our DFT code", "known_error": "In our tests on 61 crystals, our DFT code and VASP agreed within 0.05 eV on a centre and 1 point on a share nine times in ten, but another choice of orbitals often changes a share by 10 to 60% of itself, and typically moves a centre by 0.1 eV, or by 0.3 for an early metal's d and 0.7 for a metal's p."}, "notes": ["Our DFT code projects the states on free atoms' orbitals, made orthogonal by Löwdin's method, and our own script averages over energy, so counts and shares are approximate.", "A shell's centre is the mean energy of the middle 80% of its filled states, over all its element's atoms, and its marks are the means around their 10% and 90% points. Its count includes its share of the bonds, so a formally empty shell has one too.", "Energies are from the Fermi level, and states are counted down to −12 eV, or −17 for Al 3p and Si 3p. A shell may have gaps between its marks, so its centre is a mean and needn't be a level. Weight in a distant band can pull a mark far out, and the centre too.", "Densities of states are of both spins, and are converged to about 5%, except beside narrow peaks and in dips. Those at the Fermi level are averaged over about 0.1 eV, so beside a steep edge they take in its tail.", "The rest of the states lies in shells that aren't named, such as most elements' outer s, or in no orbital, as between the atoms. Most metals' empty p shells aren't projected on, so their neighbours' counts and shares take in part of that weight."], "caution": "The crystal's structure or ground state is in some doubt; see the notes after the results.", "values": {"filled_shells": {"Pd 4d": {"electrons_per_atom": 9.3, "centre_eV": -4.74, "lower_mark_eV": -6.0, "upper_mark_eV": -3.3}, "Al 3p": {"electrons_per_atom": 2.0, "centre_eV": -4.03, "lower_mark_eV": -8.9, "upper_mark_eV": -0.7}, "Si 3p": {"electrons_per_atom": 3.1, "centre_eV": -4.22, "lower_mark_eV": -7.4, "upper_mark_eV": -1.4}}, "states_at_the_fermi_level_per_eV_per_atom": 0.3, "mean_states_per_eV_per_atom_in_ranges_from_the_fermi_level": {"−1.5 to 0 eV": 0.32, "−0.3 to 0 eV": 0.3, "0 to 0.3 eV": 0.3, "0 to 1.5 eV": 0.29}, "shares_at_the_fermi_level_percent": {"Al 3p": 56, "Si 3p": 10, "Pd 4d": 5, "the rest": 30}, "states_at_the_fermi_level_per_eV_per_atom_of_its_element": {"Pd 4d": 0.08, "Al 3p": 0.25, "Si 3p": 0.17}}, "structure": {"cell": {"a": 4.222, "c": 20.371}, "sites": [["Pd", "3a", 0, 0, 0], ["Al", "6c", 0, 0, 0.1209], ["Al", "6c", 0, 0, 0.3694], ["Si", "3b", 0, 0, 0.5]], "relaxed_in": "r²SCAN", "starting_structure": "a calculated one from the Materials Project"}, "ground_state": {"method": "r²SCAN", "program": "our DFT code", "energy_above_hull_meV_per_atom": 28, "magnetic_order": "none"}, "notes_on_the_results": {"notes": ["Within 1.5 eV of the Fermi level the density of states, per eV and atom and averaged over about 0.1 eV, is highest (0.35) at −0.85 eV. Within 1.5 eV of the Fermi level it is lowest (0.27) at +0.80 eV.", "The remaining notes are on the crystal's structure and ground state.", "Another structure of this formula, one built by analogy with a form of PdGaAl₄, in space group I4_1/amd, lies 24 meV per atom below the crystal."]}, "run_times": {"this_property": ["Our DFT code, r²SCAN single point with density of states (6 atoms, 10×10×10 k-mesh, 18×18×18 k-mesh for the density of states): 16 s on 16 vCPUs (Intel Xeon)."]}}